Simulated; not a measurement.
{"formula": "Rb2WCl6", "space_group": "C2/m", "property": "infrared spectrum", "method": {"name": "r²SCAN+U+rVV10 (U = 3 eV on W), from the harmonic vibrations at Γ and the Born charges, with those charges from Berry phases, and with the electronic permittivity in HSE06", "program": "dft", "known_error": "In our tests of r²SCAN on 200 measured infrared and Raman lines of 41 crystals, half of the frequencies were within 1.6% and nine in ten within 7%, soft ones worst, but no intensity was compared with a measurement; none of those tests was on a magnet."}, "notes": ["By symmetry, the optical modes are 7Ag + 5Bg, seen in Raman spectra alone; and 5Au + 7Bu, seen in infrared spectra alone.", "Only a few kinds of bond are examined in naming a mode's motion, so it may also stretch others.", "The lines are at their harmonic, transverse frequencies. Stability away from Γ wasn't calculated. Intensities are areas, averaged over directions and for a mole of the formula as it's written. A relative one has the largest as 100, and is null where symmetry forbids the line. Brackets give the direction of the field that is absorbed. Only the main shares of the kinetic energy are given.", "The values leave out spin–orbit coupling.", "The remaining notes are on the crystal's structure and ground state.", "The magnetic orders were compared without spin–orbit coupling, which is strong on W, and can change which is lowest.", "r²SCAN+U+rVV10 can choose the wrong magnetic order, or give one to a crystal that really has none.", "With a U, an order of the d orbitals can distort a crystal far more than it really does."], "caution": "Some of these results are doubtful; see the notes after them.", "structure": {"cell": {"a": 12.179, "b": 6.978, "c": 6.996, "beta": 124.64}, "sites": [["Rb", "4i", 0.2501, 0, 0.7505], ["W", "2a", 0, 0, 0], ["Cl", "4i", 0.2401, 0, 0.2405], ["Cl", "8j", 0.0001, 0.242, 0.2423]], "relaxed_in": "r²SCAN+U+rVV10 (U = 3 eV on W)", "starting_structure": "a measured one from the Crystallography Open Database"}, "values": {"infrared_active_lines": 12, "strongest_line_cm-1": 309, "its_intensity_km_per_mol": 228, "total_intensity_km_per_mol": 969, "highest_polar_longitudinal_frequency_cm-1": 335, "lines": [{"frequency_cm-1": 40, "symmetry": "Bg", "relative_intensity": null, "raman_active": true, "kinetic_energy": "Cl 99%", "motion": "turns WCl₆ groups"}, {"frequency_cm-1": 46, "symmetry": "Ag", "relative_intensity": null, "raman_active": true, "kinetic_energy": "Cl 98%", "motion": "turns WCl₆ groups"}, {"frequency_cm-1": 48, "symmetry": "Bg", "relative_intensity": null, "raman_active": true, "kinetic_energy": "Cl 99%", "motion": "turns WCl₆ groups"}, {"frequency_cm-1": 62, "symmetry": "Ag", "relative_intensity": null, "raman_active": true, "kinetic_energy": "Rb 98%"}, {"frequency_cm-1": 63, "symmetry": "Ag", "relative_intensity": null, "raman_active": true, "kinetic_energy": "Rb 98%"}, {"frequency_cm-1": 63, "symmetry": "Bg", "relative_intensity": null, "raman_active": true, "kinetic_energy": "Rb 96%"}, {"frequency_cm-1": 68, "symmetry": "Bu (⊥ b)", "relative_intensity": 18, "raman_active": false, "kinetic_energy": "Rb 69%, W 19%"}, {"frequency_cm-1": 68, "symmetry": "Au (∥ b)", "relative_intensity": 17, "raman_active": false, "kinetic_energy": "Rb 69%, W 20%"}, {"frequency_cm-1": 68, "symmetry": "Bu (⊥ b)", "relative_intensity": 17, "raman_active": false, "kinetic_energy": "Rb 69%, W 20%"}, {"frequency_cm-1": 112, "symmetry": "Au (∥ b)", "relative_intensity": 5, "raman_active": false, "kinetic_energy": "Cl 98%", "motion": "bends WCl₆ groups"}, {"frequency_cm-1": 115, "symmetry": "Bu (⊥ b)", "relative_intensity": 3, "raman_active": false, "kinetic_energy": "Cl 99%", "motion": "bends WCl₆ groups"}, {"frequency_cm-1": 134, "symmetry": "Au (∥ b)", "relative_intensity": 0, "raman_active": false, "kinetic_energy": "Cl 100%", "motion": "bends WCl₆ groups"}, {"frequency_cm-1": 157, "symmetry": "Bu (⊥ b)", "relative_intensity": 32, "raman_active": false, "kinetic_energy": "Cl 71%, W 28%", "motion": "bends WCl₆ groups"}, {"frequency_cm-1": 164, "symmetry": "Au (∥ b)", "relative_intensity": 24, "raman_active": false, "kinetic_energy": "Cl 75%, W 23%", "motion": "bends WCl₆ groups"}, {"frequency_cm-1": 166, "symmetry": "Bg", "relative_intensity": null, "raman_active": true, "kinetic_energy": "Cl 98%", "motion": "bends WCl₆ groups"}, {"frequency_cm-1": 166, "symmetry": "Bu (⊥ b)", "relative_intensity": 20, "raman_active": false, "kinetic_energy": "Cl 75%, W 24%", "motion": "bends WCl₆ groups"}, {"frequency_cm-1": 169, "symmetry": "Ag", "relative_intensity": null, "raman_active": true, "kinetic_energy": "Cl 99%", "motion": "bends WCl₆ groups"}, {"frequency_cm-1": 175, "symmetry": "Ag", "relative_intensity": null, "raman_active": true, "kinetic_energy": "Cl 99%", "motion": "bends WCl₆ groups"}, {"frequency_cm-1": 240, "symmetry": "Ag", "relative_intensity": null, "raman_active": true, "kinetic_energy": "Cl 100%", "motion": "stretches W–Cl antisymmetrically"}, {"frequency_cm-1": 258, "symmetry": "Bg", "relative_intensity": null, "raman_active": true, "kinetic_energy": "Cl 100%", "motion": "stretches W–Cl antisymmetrically"}, {"frequency_cm-1": 304, "symmetry": "Bu (⊥ b)", "relative_intensity": 93, "raman_active": false, "kinetic_energy": "Cl 77%, W 23%", "motion": "stretches W–Cl antisymmetrically"}, {"frequency_cm-1": 309, "symmetry": "Bu (⊥ b)", "relative_intensity": 98, "raman_active": false, "kinetic_energy": "Cl 79%, W 21%", "motion": "stretches W–Cl antisymmetrically"}, {"frequency_cm-1": 309, "symmetry": "Au (∥ b)", "relative_intensity": 100, "raman_active": false, "kinetic_energy": "Cl 78%, W 22%", "motion": "stretches W–Cl antisymmetrically"}, {"frequency_cm-1": 347, "symmetry": "Ag", "relative_intensity": null, "raman_active": true, "kinetic_energy": "Cl 100%", "motion": "stretches W–Cl symmetrically"}]}, "measured": ["The measured highest Raman-active phonon that isn't an LO mode is 348 cm⁻¹, at room temperature, by Raman scattering, on a powder (Morgan et al., Chemistry of Materials, 2023).", "A measured frequency includes anharmonicity, which a harmonic one leaves out, and a mode that the measurement doesn't see can lie higher."], "ground_state": {"method": "r²SCAN+U+rVV10", "program": "dft", "energy_above_hull_meV_per_atom": 0, "magnetic_order": "antiferromagnetic"}, "notes_on_the_results": {"notes": ["Those differ slightly, which adds to the error of any difference between the runs, and can by itself fail a check.", "The field's k-mesh was a little too coarse. So HSE06's response is corrected by half of the change that PBEsol+U shows from that mesh to a converged one, since HSE06's electronic permittivity changed by about that share in our tests. Uncorrected, the mean electronic permittivity is 3.03. In our tests HSE06's electronic permittivity was 5% below the measured one in MnO, and 7 to 25% below PBEsol+U's in four oxides.", "The second strongest line, at 309 cm⁻¹, is 98% as strong as the strongest, so a small error could make them change places.", "The Born charges, as means over directions and each element's atoms, are 1.25 for Rb, 3.59 for W and −1.02 for Cl. A line's dipole needn't follow from the mean Born charges, since their principal values run from −1.80 to −0.56 for Cl. A flat surface's strongest phonon polariton, at which the permittivity is −1, lies at 326 cm⁻¹.", "The remaining notes are on the crystal's structure and ground state.", "The crystal's structure is within 0.1 Å of space group Fm-3m.", "The crystal's relaxation began in space group Fm-3m with 9 atoms in the primitive cell, and didn't keep that symmetry.", "The spins lie 7.0 Å or more apart and hardly couple, so they would be paramagnetic at all but the lowest temperatures.", "The gap in r²SCAN+U+rVV10 may be too narrow, but a U on Mo or W can also open a gap in a crystal that is really a metal."]}, "run_times": {"this_property": ["r²SCAN+U+rVV10 finite-difference Γ-point phonons with their ground state (18 atoms, 36 k-points, spin-polarised): 66 min on 16 vCPUs (AMD EPYC).", "r²SCAN+U+rVV10 single point with Berry-phase polarisation, 17 runs (18 atoms, 75 k-points, spin-polarised): 12 to 78 s each on 16 vCPUs (AMD EPYC), summing to 13 min.", "HSE06 single point (18 atoms, 8 k-points, spin-polarised): 5.1 min on 16 vCPUs (AMD EPYC).", "HSE06 DFPT permittivity and Born charges with their ground state (18 atoms, 8 k-points, spin-polarised): 17 min on 32 vCPUs (AMD EPYC).", "PBEsol+U single point, 4 runs (18 atoms, spin-polarised): from 10 s (12 k-points, light settings) to 19 s (24 k-points) on 4 vCPUs (AMD EPYC), summing to 53 s.", "PBEsol+U single point (18 atoms, 90 k-points, spin-polarised): 12 s on 16 vCPUs (AMD EPYC).", "PBEsol+U search for the lowest filling of the orbitals, 2 runs (18 atoms, 8 k-points, spin-polarised, light settings): 7 s to 2.5 min each on 4 vCPUs (AMD EPYC).", "PBEsol+U single point with band energies, 2 runs (18 atoms, 90 k-points, spin-polarised): 15 s (bands at 27 k-points) and 22 s (bands at 63 k-points) on 16 vCPUs (AMD EPYC).", "PBEsol+U DFPT permittivity and Born charges with their ground state (18 atoms, 8 k-points, spin-polarised): 58 s on 16 vCPUs (AMD EPYC).", "PBEsol+U DFPT permittivity and Born charges with their ground state (18 atoms, 36 k-points, further k-points of its own for the field's response, spin-polarised): 84 s on 16 vCPUs (AMD EPYC).", "Together these used 33 vCPU-hours."]}}